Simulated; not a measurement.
{"formula": "K4V2O5S2", "space_group": "C2/m", "property": "spin–orbit splittings at the band edges", "method": {"name": "r²SCAN with spin–orbit coupling", "program": "dft", "known_error": "In our tests on 11 semiconductors with no atom heavier than tellurium, r²SCAN's split-off energies were typically 5% under the measured ones (in Carrier and Wei, arXiv:cond-mat/0403409), while its gaps are usually too narrow, and its spin splittings have had only one test against measurement (Sakano et al., arXiv:1205.3005)."}, "notes": ["The bands, and so the gap, were made self-consistent with spin–orbit coupling, with no atom moved.", "The crystal has an inversion, which with time reversal keeps every level twofold, so no band's spins are split.", "Coordinates of k are in the reciprocal axes of the conventional cell.", "The remaining notes are on the crystal's structure and ground state.", "The gap in r²SCAN is typically 20 to 30% too narrow, by our tests."], "values": {"r²SCAN_gap_without_the_coupling_eV": 1.98, "r²SCAN_gap_with_the_coupling_eV": 1.98, "valence_top_at": "zone-boundary point k = (0, 0, 0.5)", "conduction_bottom_at": "zone-boundary point k = (1, 0, 0)", "valence_spin_splitting_meV": 0, "valence_spin_splitting_coefficient_α_eV_Å": 0, "conduction_spin_splitting_meV": 0, "conduction_spin_splitting_coefficient_α_eV_Å": 0}, "structure": {"cell": {"a": 12.017, "b": 6.153, "c": 7.562, "beta": 105.25}, "sites": [["K", "2a", 0, 0, 0], ["K", "2c", 0, 0, 0.5], ["K", "4i", 0.2951, 0, 0.3183], ["V", "4i", 0.3841, 0, 0.7928], ["O", "2b", 0, 0.5, 0], ["O", "8j", 0.1049, 0.278, 0.3273], ["S", "4i", 0.2157, 0, 0.8463]], "relaxed_in": "r²SCAN", "starting_structure": "a calculated one, made by putting other elements into a structure from the Materials Project or the Crystallography Open Database and relaxing it with the learned potential PET-OMat"}, "ground_state": {"method": "r²SCAN", "program": "dft", "energy_above_hull_meV_per_atom": 10, "magnetic_order": "none"}, "notes_on_the_results": {"notes": ["Without the coupling, neither edge is a threefold level that lies clear of the other bands, so no split-off energy is given."]}, "run_times": {"this_property": ["r²SCAN+SOC single point with band energies (13 atoms, 36 k-points, with a search for the band edges over many further k-points): 13 s on 16 vCPUs (Intel Xeon)."]}}